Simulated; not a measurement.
{"formula": "Ca4InN", "space_group": "Cmcm", "property": "magnetic ground state among collinear orders", "method": {"name": "r²SCAN+rVV10", "program": "dft", "known_error": "On metals with no moment on V to Ni or in an f shell in our tests, it told rightly whether a magnet has a net moment or is an antiferromagnet in 4 of 7, gave moments to 7 of 18 that have no magnetic order, and made weak magnets' moments several times too large. Its competing phases and elements may have used any of our builds. Put on one zero, their energies agreed within 0.13 meV per atom in nine of ten, but about one magnetic run in fifty ended in another state."}, "notes": ["The moments are spins alone, and a site's is that within a sphere whose radius is about 0.4 of its atom's shortest bond.", "The polarisation is averaged over about 0.1 eV.", "r²SCAN+rVV10 can give a metal moments that are too large, or that the real one lacks, and can choose the wrong order."], "caution": "Some of these results are doubtful; see the notes after them.", "values": {"magnetic_order": "ferromagnetic", "kind_of_order_is_decided_in_this_method": false, "net_moment_μB_per_formula_unit": 0.11, "magnetisation_T": 0.008, "site_moments_μB": {"In": -0.12}, "spin_polarisation_at_fermi_level_percent": 51, "list_of_orders": [{"order": "parallel spins", "energy_meV_per_magnetic_atom": 0}, {"order": "no moments", "energy_meV_per_magnetic_atom": 52}]}, "structure": {"cell": {"a": 5.056, "b": 17.8, "c": 7.012}, "sites": [["Ca", "4a", 0, 0, 0], ["Ca", "4c", 0, 0.4146, 0.25], ["Ca", "8f", 0, 0.1826, 0.5111], ["In", "4c", 0, 0.6186, 0.25], ["N", "4c", 0, 0.9061, 0.25]], "relaxed_in": "r²SCAN+rVV10", "starting_structure": "a calculated one from the Alexandria database"}, "ground_state": {"method": "r²SCAN+rVV10", "program": "dft", "energy_above_hull_meV_per_atom": 13}, "notes_on_the_results": {"notes": ["By their coarse meshes of k-points, the list's energies can be several meV off.", "In a separate calculation of its elastic constants at 0 K, a strain lowered the structure's energy, so it came out mechanically unstable. These values are for it undistorted.", "The magnetic order is undecided, since no order with opposed spins was tried. The values are for parallel spins.", "This is the lowest state found from two collinear starts. The list's distances and energies, per In, are from rougher runs with fewer k-points, on the structure relaxed from parallel spins. With the two compared states relaxed and with the full k-points, the best other state lies 45 meV per In higher."]}}